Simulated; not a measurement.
{"material": "amorphous ScYO₃ on GaAs", "family": "amorphous insulators on silicon, germanium and other cubic channels", "design": {"channel": "GaAs", "host": "Y", "guest": "Sc", "share": 0.5, "nitrogen": 0}, "what": "one periodic stack of amorphous ScYO₃ and GaAs(001), with two interfaces", "formula": "Ga48Sc26Y26As40O90", "method": "A stack is periodic, with two abrupt interfaces on GaAs(001), and has no native oxide, interlayer, hydrogen or fixed charge. Both of the channel's faces end in Ga. The insulator has just enough extra anions to take the electrons of the faces' cut bonds. The insulator was melted and quenched between the faces by the learned potential PET-MAD, with every mass set to 25 u, under restraints that keep the channel whole, its back bonds free of anions, the anions apart and the film unpolarised. Then r²SCAN relaxed it for up to about eight steps at one k-point, with the channel's inner planes held, and lined up the two sides by the potentials at their atoms. The insulator's edges are medians over 6 cells of the glass alone, which PET-MAD quenched and r²SCAN relaxed. They are from PBE0 with 1/ε∞ of exact exchange, in one snapshot of PET-MAD's zero-point and 300 K vibrations. The channel's edges are HSE06's at r²SCAN's lattice, with the valence edge raised as spin–orbit coupling raises r²SCAN's. The code is our DFT code, but for the channel's lattice and spin–orbit shift and the glass's ε∞, which are VASP's.", "check_against_measurements": {"summary": "This method failed its check, against internal photoemission from one group on 12 channels and photoemission from seven groups on silicon. Between channels, a change in the insulator's conduction edge over the channel's valence edge was 0.68 eV off (root mean square), where 0.5 was allowed and predicting no change gives 0.70. A change of insulator was 0.69 eV off for electrons, against 0.64, and 0.87 for holes, against 0.92. Without silica, both were about twice as far off as predicting no change. Against internal photoemission, the conduction edges of insulators other than silica lay 0.5 eV too low on silicon, on average, and 0.5 eV too high on germanium. Barriers for holes were 0.7 eV too high on average, and Al₂O₃'s and HfO₂'s on silicon 0.9 to 2.3 eV too high. Nine of the alloy channels weren't compared, SiGe among them. The channel's gap, which the barrier for electrons subtracts, is unchecked, as are the density, the permittivity and the bonds.", "properties": {}}, "caveats": ["The potential feels no long-range field, and it sets where the ions near the interface end up, and so the interface's dipole. Melting eight pairs again in r²SCAN moved their mean barriers by up to 0.7 eV, and the standard errors leave that out.", "A stack has a gap if r²SCAN gives it over 0.3 eV at its one k-point. The others are averaged in, and the mean is unsound if they are the majority.", "By our own rule, a cell is partly crystallised if its cations' strongest Bragg peak is over half a perfect crystal's. Glassy ones have 0.15 to 0.4 of it, and some lie between.", "The hybrid's gaps of these glasses can miss those of real films by about 2 eV either way. Silica's is 9.9 eV against a measured 8.9 (Afanas'ev and Stesmans, 2000)."], "this_stack": {"electron_barrier_ev": 1.415, "hole_barrier_ev": 3.232, "r2scan_gap_at_one_k_point_ev": 1.599}, "mean_of_all_stacks": {"electron_barrier_ev": 1.912, "hole_barrier_ev": 2.736, "percent_with_a_gap": 100.0}, "partly_crystallised": false, "strongest_bragg_peak_of_the_cations": 0.23, "mean_atom_of_the_channel_faces": {"bonds_to_insulator_anions": 2.062, "bonds_to_insulator_cations": 0.062, "bonds_along_the_face": 0.0, "share_with_under_four_bonds": 0.0}, "largest_force_left_ev_angstrom": 0.017, "quench_ps": 13.8, "structure_from_learned_potential": {"lattice_angstrom": [[11.336, 0.0, 0.0], [0.0, 11.336, 0.0], [0.0, 0.0, 30.996]], "sites_fractional": [["Ga", 0.9924, 0.9943, 0.4472], ["Ga", 0.2075, 0.1918, 0.4561], ["Ga", 0.0161, 0.4706, 0.4627], ["Ga", 0.2473, 0.7759, 0.4622], ["Ga", 0.483, 0.9692, 0.4712], ["Ga", 0.774, 0.299, 0.4593], ["Ga", 0.5007, 0.4968, 0.4587], ["Ga", 0.7942, 0.7685, 0.4617], ["As", 0.1276, 0.3566, 0.4105], ["As", 0.383, 0.1147, 0.419], ["As", 0.1263, 0.8715, 0.4068], ["As", 0.3687, 0.6297, 0.4185], ["As", 0.6282, 0.3841, 0.4101], ["As", 0.8646, 0.1361, 0.4126], ["As", 0.6278, 0.8686, 0.4205], ["As", 0.8938, 0.6195, 0.4167], ["Ga", 0.995, 0.2468, 0.3644], ["Ga", 0.2563, 0.0018, 0.3665], ["Ga", 0.0001, 0.7447, 0.3651], ["Ga", 0.2509, 0.499, 0.3682], ["Ga", 0.5007, 0.2481, 0.3681], ["Ga", 0.7436, 1.0, 0.3687], ["Ga", 0.5003, 0.749, 0.3697], ["Ga", 0.7571, 0.5079, 0.3668], ["As", 0.125, 0.125, 0.32], ["As", 0.375, 0.375, 0.32], ["As", 0.125, 0.625, 0.32], ["As", 0.375, 0.875, 0.32], ["As", 0.625, 0.125, 0.32], ["As", 0.875, 0.375, 0.32], ["As", 0.625, 0.625, 0.32], ["As", 0.875, 0.875, 0.32], ["Ga", 0.0, 0.0, 0.2743], ["Ga", 0.25, 0.25, 0.2743], ["Ga", 0.0, 0.5, 0.2743], ["Ga", 0.25, 0.75, 0.2743], ["Ga", 0.5, 0.0, 0.2743], ["Ga", 0.75, 0.25, 0.2743], ["Ga", 0.5, 0.5, 0.2743], ["Ga", 0.75, 0.75, 0.2743], ["As", 0.125, 0.375, 0.2286], ["As", 0.375, 0.125, 0.2286], ["As", 0.125, 0.875, 0.2286], ["As", 0.375, 0.625, 0.2286], ["As", 0.625, 0.375, 0.2286], ["As", 0.875, 0.125, 0.2286], ["As", 0.625, 0.875, 0.2286], ["As", 0.875, 0.625, 0.2286], ["Ga", 0.0, 0.25, 0.1829], ["Ga", 0.25, 0.0, 0.1829], ["Ga", 0.0, 0.75, 0.1829], ["Ga", 0.25, 0.5, 0.1829], ["Ga", 0.5, 0.25, 0.1829], ["Ga", 0.75, 0.0, 0.1829], ["Ga", 0.5, 0.75, 0.1829], ["Ga", 0.75, 0.5, 0.1829], ["As", 0.125, 0.125, 0.1372], ["As", 0.375, 0.375, 0.1372], ["As", 0.125, 0.625, 0.1372], ["As", 0.375, 0.875, 0.1372], ["As", 0.625, 0.125, 0.1372], ["As", 0.875, 0.375, 0.1372], ["As", 0.625, 0.625, 0.1372], ["As", 0.875, 0.875, 0.1372], ["Ga", 0.0045, 0.9972, 0.0896], ["Ga", 0.2467, 0.259, 0.0858], ["Ga", 0.9995, 0.5055, 0.0866], ["Ga", 0.2377, 0.7576, 0.0897], ["Ga", 0.4961, 0.0035, 0.0882], ["Ga", 0.7474, 0.2549, 0.0913], ["Ga", 0.5009, 0.4997, 0.0923], ["Ga", 0.7494, 0.7519, 0.0922], ["As", 0.1231, 0.3862, 0.0358], ["As", 0.3823, 0.1551, 0.0328], ["As", 0.1326, 0.8894, 0.038], ["As", 0.3679, 0.6226, 0.0502], ["As", 0.6397, 0.3962, 0.0442], ["As", 0.872, 0.127, 0.0478], ["As", 0.6194, 0.8682, 0.0467], ["As", 0.877, 0.6497, 0.0403], ["Ga", 0.0062, 0.2292, 0.9987], ["Ga", 0.2699, 0.118, 0.9648], ["Ga", 0.9654, 0.8051, 0.991], ["Ga", 0.2698, 0.5169, 0.9915], ["Ga", 0.4942, 0.3177, 0.9951], ["Ga", 0.7477, 0.9954, 0.0058], ["Ga", 0.5083, 0.7209, 0.0046], ["Ga", 0.7397, 0.5457, 0.995], ["O", 0.8072, 0.5031, 0.9432], ["Sc", 0.5685, 0.3732, 0.54], ["O", 0.0302, 0.7662, 0.9372], ["O", 0.4224, 0.3935, 0.4962], ["Y", 0.4937, 0.1022, 0.7863], ["O", 0.7321, 0.1308, 0.693], ["Y", 0.7902, 0.1285, 0.8242], ["Sc", 0.435, 0.9332, 0.6688], ["Sc", 0.4032, 0.1169, 0.5971], ["O", 0.156, 0.6978, 0.7406], ["O", 0.5292, 0.0116, 0.7181], ["O", 0.7576, 0.949, 0.5747], ["O", 0.604, 0.5257, 0.5036], ["O", 0.8484, 0.4368, 0.6565], ["Sc", 0.4485, 0.5908, 0.818], ["O", 0.0875, 0.8624, 0.8152], ["Sc", 0.9954, 0.8544, 0.8786], ["O", 0.2629, 0.6238, 0.8153], ["O", 0.8593, 0.3106, 0.8461], ["Sc", 0.3988, 0.4196, 0.625], ["O", 0.6664, 0.9884, 0.7976], ["O", 0.556, 0.3435, 0.6648], ["O", 0.7047, 0.1433, 0.8862], ["O", 0.2457, 0.1981, 0.9113], ["Y", 0.1312, 0.0535, 0.6358], ["Y", 0.2018, 0.7035, 0.6683], ["Y", 0.273, 0.0158, 0.8641], ["Y", 0.0458, 0.1433, 0.9047], ["Sc", 0.953, 0.882, 0.685], ["O", 0.3926, 0.4662, 0.8643], ["O", 0.2238, 0.3472, 0.779], ["Y", 0.5263, 0.409, 0.7332], ["Sc", 0.7175, 0.3936, 0.8125], ["O", 0.8102, 0.4394, 0.7563], ["Y", 0.6444, 0.8075, 0.8268], ["Sc", 0.7048, 0.7235, 0.6699], ["O", 0.5826, 0.9277, 0.8832], ["O", 0.4224, 0.151, 0.8503], ["O", 0.3944, 0.429, 0.9686], ["O", 0.9083, 0.1464, 0.5258], ["Y", 0.2851, 0.3056, 0.853], ["O", 0.2798, 0.3494, 0.6652], ["O", 0.2981, 0.0016, 0.7901], ["Sc", 0.9452, 0.4891, 0.7119], ["O", 0.6846, 0.2591, 0.5084], ["O", 0.2606, 0.7153, 0.5936], ["Y", 0.528, 0.1172, 0.9138], ["O", 0.3007, 0.8131, 0.8789], ["O", 0.3536, 0.8815, 0.4912], ["O", 0.1227, 0.4116, 0.8625], ["Y", 0.8792, 0.3245, 0.5597], ["Y", 0.5238, 0.4983, 0.9156], ["Sc", 0.7408, 0.1031, 0.5349], ["Sc", 0.0825, 0.1271, 0.541], ["O", 0.7213, 0.4347, 0.5729], ["O", 0.0338, 0.5161, 0.7724], ["Y", 0.7698, 0.3181, 0.9153], ["O", 0.2493, 0.0809, 0.5743], ["O", 0.78, 0.8816, 0.666], ["Sc", 0.7569, 0.9673, 0.9116], ["O", 0.1139, 0.8717, 0.6607], ["Y", 0.2516, 0.2373, 0.7186], ["O", 0.0647, 0.9623, 0.5694], ["Sc", 0.7679, 0.0511, 0.6311], ["O", 0.9346, 0.1706, 0.775], ["O", 0.0508, 0.223, 0.6001], ["O", 0.648, 0.7661, 0.7347], ["O", 0.1588, 0.7502, 0.5122], ["O", 0.5384, 0.7791, 0.6539], ["O", 0.9389, 0.0458, 0.6562], ["Y", 0.0785, 0.0335, 0.7803], ["O", 0.3757, 0.5996, 0.6614], ["O", 0.9044, 0.0186, 0.8721], ["O", 0.1125, 0.0674, 0.4777], ["O", 0.8516, 0.9117, 0.969], ["O", 0.749, 0.6367, 0.6165], ["O", 0.8691, 0.6644, 0.7124], ["Sc", 0.6734, 0.6169, 0.5514], ["O", 0.9264, 0.2485, 0.9463], ["O", 0.5708, 0.051, 0.6291], ["O", 0.3935, 0.5432, 0.7484], ["O", 0.0464, 0.3385, 0.7023], ["Sc", 0.5566, 0.1643, 0.6817], ["O", 0.8945, 0.8968, 0.4798], ["O", 0.5735, 0.3042, 0.9396], ["Y", 0.0238, 0.3397, 0.8068], ["O", 0.4057, 0.9144, 0.5996], ["Y", 0.2212, 0.825, 0.9481], ["O", 0.5972, 0.5142, 0.7881], ["Sc", 0.473, 0.6831, 0.7117], ["O", 0.001, 0.6671, 0.8568], ["Sc", 0.5759, 0.9091, 0.5752], ["Sc", 0.2138, 0.5295, 0.7645], ["Sc", 0.2676, 0.3979, 0.5248], ["Sc", 0.438, 0.6856, 0.6067], ["O", 0.8928, 0.3851, 0.4879], ["Sc", 0.4633, 0.8094, 0.9033], ["Y", 0.2488, 0.8846, 0.5548], ["O", 0.6027, 0.6175, 0.9718], ["O", 0.4134, 0.7792, 0.962], ["Y", 0.8236, 0.6184, 0.8834], ["O", 0.9224, 0.9172, 0.7462], ["O", 0.6858, 0.4618, 0.8724], ["O", 0.7583, 0.1867, 0.5912], ["O", 0.5219, 0.5241, 0.5952], ["O", 0.1363, 0.5072, 0.5025], ["O", 0.1087, 0.1172, 0.9747], ["O", 0.0008, 0.4731, 0.5797], ["Sc", 0.9225, 0.5827, 0.6196], ["O", 0.3504, 0.8144, 0.7078], ["O", 0.4688, 0.756, 0.793], ["Y", 0.2853, 0.8085, 0.7807], ["O", 0.6555, 0.0426, 0.9605], ["Y", 0.1729, 0.5893, 0.8782], ["O", 0.5416, 0.6716, 0.872], ["O", 0.1276, 0.158, 0.8354], ["O", 0.1131, 0.1026, 0.7132], ["O", 0.641, 0.2463, 0.7936], ["O", 0.5528, 0.7449, 0.5605], ["O", 0.4456, 0.2314, 0.735], ["Y", 0.1123, 0.3851, 0.6318], ["Y", 0.9272, 0.1906, 0.7053], ["O", 0.343, 0.0956, 0.6592], ["O", 0.2265, 0.6129, 0.9459], ["Y", 0.7119, 0.9498, 0.7306], ["O", 0.1217, 0.9621, 0.904], ["O", 0.1926, 0.2516, 0.5117], ["O", 0.6231, 0.5622, 0.6957], ["O", 0.7877, 0.7164, 0.5184], ["O", 0.5594, 0.0161, 0.5234], ["Y", 0.9164, 0.8494, 0.549], ["Sc", 0.1329, 0.6154, 0.5567], ["Y", 0.9861, 0.7138, 0.7832], ["O", 0.3589, 0.0027, 0.9325], ["Sc", 0.6789, 0.4604, 0.6371], ["O", 0.2507, 0.4658, 0.5847], ["O", 0.0004, 0.7095, 0.5854], ["O", 0.4435, 0.2869, 0.5807], ["Sc", 0.7292, 0.6059, 0.7531], ["O", 0.7986, 0.8074, 0.8831], ["O", 0.791, 0.6768, 0.8083], ["O", 0.062, 0.5637, 0.6626]]}, "structure_after_r2scan": {"lattice_angstrom": [[11.336, 0.0, 0.0], [0.0, 11.336, 0.0], [0.0, 0.0, 30.996]], "sites_fractional": [["Ga", 0.9926, 0.9915, 0.4486], ["Ga", 0.2071, 0.1878, 0.4568], ["Ga", 0.0151, 0.4676, 0.4637], ["Ga", 0.2509, 0.7733, 0.4632], ["Ga", 0.4842, 0.967, 0.4713], ["Ga", 0.7745, 0.2961, 0.4597], ["Ga", 0.5012, 0.4951, 0.459], ["Ga", 0.7936, 0.767, 0.4628], ["As", 0.1278, 0.3541, 0.4114], ["As", 0.3824, 0.1122, 0.4193], ["As", 0.1268, 0.8685, 0.408], ["As", 0.3695, 0.6279, 0.4188], ["As", 0.6285, 0.3821, 0.4106], ["As", 0.8652, 0.1337, 0.4136], ["As", 0.6287, 0.8665, 0.4206], ["As", 0.8932, 0.6179, 0.4176], ["Ga", 0.9945, 0.246, 0.3649], ["Ga", 0.2549, 0.0003, 0.3669], ["Ga", 0.9993, 0.7435, 0.3656], ["Ga", 0.2499, 0.4975, 0.3686], ["Ga", 0.4998, 0.247, 0.3685], ["Ga", 0.7435, 0.999, 0.3689], ["Ga", 0.5002, 0.7483, 0.3696], ["Ga", 0.7566, 0.507, 0.3671], ["As", 0.125, 0.125, 0.32], ["As", 0.375, 0.375, 0.32], ["As", 0.125, 0.625, 0.32], ["As", 0.375, 0.875, 0.32], ["As", 0.625, 0.125, 0.32], ["As", 0.875, 0.375, 0.32], ["As", 0.625, 0.625, 0.32], ["As", 0.875, 0.875, 0.32], ["Ga", 0.0, 0.0, 0.2743], ["Ga", 0.25, 0.25, 0.2743], ["Ga", 0.0, 0.5, 0.2743], ["Ga", 0.25, 0.75, 0.2743], ["Ga", 0.5, 0.0, 0.2743], ["Ga", 0.75, 0.25, 0.2743], ["Ga", 0.5, 0.5, 0.2743], ["Ga", 0.75, 0.75, 0.2743], ["As", 0.125, 0.375, 0.2286], ["As", 0.375, 0.125, 0.2286], ["As", 0.125, 0.875, 0.2286], ["As", 0.375, 0.625, 0.2286], ["As", 0.625, 0.375, 0.2286], ["As", 0.875, 0.125, 0.2286], ["As", 0.625, 0.875, 0.2286], ["As", 0.875, 0.625, 0.2286], ["Ga", 0.0, 0.25, 0.1829], ["Ga", 0.25, 0.0, 0.1829], ["Ga", 0.0, 0.75, 0.1829], ["Ga", 0.25, 0.5, 0.1829], ["Ga", 0.5, 0.25, 0.1829], ["Ga", 0.75, 0.0, 0.1829], ["Ga", 0.5, 0.75, 0.1829], ["Ga", 0.75, 0.5, 0.1829], ["As", 0.125, 0.125, 0.1372], ["As", 0.375, 0.375, 0.1372], ["As", 0.125, 0.625, 0.1372], ["As", 0.375, 0.875, 0.1372], ["As", 0.625, 0.125, 0.1372], ["As", 0.875, 0.375, 0.1372], ["As", 0.625, 0.625, 0.1372], ["As", 0.875, 0.875, 0.1372], ["Ga", 0.0038, 0.9972, 0.0893], ["Ga", 0.2467, 0.2582, 0.086], ["Ga", 0.9991, 0.505, 0.087], ["Ga", 0.2377, 0.7578, 0.0893], ["Ga", 0.4949, 0.0036, 0.0882], ["Ga", 0.748, 0.2531, 0.0914], ["Ga", 0.5015, 0.4989, 0.0925], ["Ga", 0.7504, 0.7499, 0.0921], ["As", 0.1213, 0.3838, 0.0366], ["As", 0.381, 0.1503, 0.0338], ["As", 0.1328, 0.8892, 0.0376], ["As", 0.3667, 0.62, 0.0507], ["As", 0.64, 0.3936, 0.0444], ["As", 0.8682, 0.1227, 0.0473], ["As", 0.6158, 0.8634, 0.0475], ["As", 0.8771, 0.6456, 0.0398], ["Ga", 0.0022, 0.2284, 0.9997], ["Ga", 0.2649, 0.1137, 0.9665], ["Ga", 0.9675, 0.7989, 0.9909], ["Ga", 0.2698, 0.5106, 0.9928], ["Ga", 0.4938, 0.3114, 0.9969], ["Ga", 0.7466, 0.9851, 0.0061], ["Ga", 0.5057, 0.7173, 0.0044], ["Ga", 0.7363, 0.5418, 0.9951], ["O", 0.7951, 0.4974, 0.9419], ["Sc", 0.5682, 0.3688, 0.5395], ["O", 0.0326, 0.7543, 0.937], ["O", 0.4216, 0.3928, 0.4965], ["Y", 0.4941, 0.1014, 0.7881], ["O", 0.7326, 0.1279, 0.6949], ["Y", 0.7897, 0.1178, 0.8262], ["Sc", 0.4305, 0.9356, 0.6712], ["Sc", 0.4005, 0.1145, 0.5991], ["O", 0.1465, 0.6956, 0.7463], ["O", 0.5267, 0.0123, 0.7199], ["O", 0.7562, 0.947, 0.5763], ["O", 0.6031, 0.5236, 0.5047], ["O", 0.8457, 0.4309, 0.6585], ["Sc", 0.442, 0.5773, 0.8198], ["O", 0.0742, 0.8532, 0.8182], ["Sc", 0.9877, 0.847, 0.8803], ["O", 0.2516, 0.6129, 0.8238], ["O", 0.8511, 0.3021, 0.8465], ["Sc", 0.3979, 0.4143, 0.6227], ["O", 0.6649, 0.9797, 0.7985], ["O", 0.5509, 0.3405, 0.662], ["O", 0.7028, 0.1331, 0.8884], ["O", 0.2394, 0.1928, 0.9126], ["Y", 0.1296, 0.0447, 0.637], ["Y", 0.2038, 0.6976, 0.6744], ["Y", 0.2687, 0.0159, 0.8661], ["Y", 0.0407, 0.1363, 0.9069], ["Sc", 0.9493, 0.8761, 0.6863], ["O", 0.3973, 0.4512, 0.8646], ["O", 0.2215, 0.3435, 0.781], ["Y", 0.4771, 0.4279, 0.7216], ["Sc", 0.7017, 0.3794, 0.8108], ["O", 0.8067, 0.4285, 0.7577], ["Y", 0.6377, 0.7997, 0.8247], ["Sc", 0.6997, 0.7183, 0.672], ["O", 0.5774, 0.9215, 0.8829], ["O", 0.4175, 0.1458, 0.8516], ["O", 0.3934, 0.4213, 0.9703], ["O", 0.9107, 0.143, 0.5277], ["Y", 0.2798, 0.3005, 0.8546], ["O", 0.29, 0.3581, 0.6717], ["O", 0.2821, 0.9939, 0.7924], ["Sc", 0.9412, 0.4822, 0.7139], ["O", 0.6865, 0.2556, 0.5093], ["O", 0.2619, 0.711, 0.598], ["Y", 0.5249, 0.109, 0.9157], ["O", 0.3047, 0.8184, 0.8748], ["O", 0.3563, 0.8789, 0.4921], ["O", 0.1136, 0.4017, 0.8646], ["Y", 0.8786, 0.3216, 0.5604], ["Y", 0.5207, 0.4885, 0.9172], ["Sc", 0.7428, 0.099, 0.5355], ["Sc", 0.0853, 0.1222, 0.5425], ["O", 0.7192, 0.4313, 0.5738], ["O", 0.0233, 0.51, 0.7749], ["Y", 0.7654, 0.3111, 0.9149], ["O", 0.2495, 0.0745, 0.5748], ["O", 0.7766, 0.8764, 0.6676], ["Sc", 0.7508, 0.9587, 0.9122], ["O", 0.1096, 0.8614, 0.6625], ["Y", 0.2479, 0.2312, 0.7207], ["O", 0.0656, 0.9556, 0.5707], ["Sc", 0.7651, 0.049, 0.6324], ["O", 0.9315, 0.1628, 0.7759], ["O", 0.0574, 0.2167, 0.6036], ["O", 0.6459, 0.7625, 0.7387], ["O", 0.1671, 0.7428, 0.5141], ["O", 0.534, 0.782, 0.6593], ["O", 0.9364, 0.0392, 0.6575], ["Y", 0.0754, 0.0247, 0.7822], ["O", 0.382, 0.5915, 0.6665], ["O", 0.9016, 0.0108, 0.8746], ["O", 0.1141, 0.0627, 0.479], ["O", 0.8518, 0.903, 0.9691], ["O", 0.7474, 0.6316, 0.6188], ["O", 0.8603, 0.6535, 0.7141], ["Sc", 0.6706, 0.6148, 0.553], ["O", 0.924, 0.2485, 0.9468], ["O", 0.5682, 0.0532, 0.6318], ["O", 0.3702, 0.5631, 0.7522], ["O", 0.0485, 0.3332, 0.704], ["Sc", 0.5598, 0.1675, 0.6849], ["O", 0.8939, 0.8945, 0.4813], ["O", 0.5712, 0.2949, 0.9412], ["Y", 0.015, 0.3301, 0.8087], ["O", 0.4063, 0.9162, 0.6018], ["Y", 0.2216, 0.8213, 0.948], ["O", 0.5766, 0.4932, 0.7827], ["Sc", 0.4712, 0.7013, 0.7208], ["O", 0.9827, 0.657, 0.8576], ["Sc", 0.5748, 0.9083, 0.5761], ["Sc", 0.2013, 0.527, 0.771], ["Sc", 0.2668, 0.3941, 0.5253], ["Sc", 0.4385, 0.6817, 0.6123], ["O", 0.8921, 0.3821, 0.4889], ["Sc", 0.4622, 0.8018, 0.9022], ["Y", 0.2521, 0.879, 0.5563], ["O", 0.6, 0.6144, 0.9719], ["O", 0.4109, 0.7717, 0.9608], ["Y", 0.8034, 0.6111, 0.8818], ["O", 0.9165, 0.9083, 0.7476], ["O", 0.6739, 0.4491, 0.8707], ["O", 0.7594, 0.1835, 0.5921], ["O", 0.5202, 0.5218, 0.5963], ["O", 0.1322, 0.5016, 0.505], ["O", 0.1044, 0.1153, 0.9766], ["O", 0.0005, 0.4655, 0.5837], ["Sc", 0.9223, 0.5784, 0.6223], ["O", 0.3432, 0.8178, 0.7105], ["O", 0.4623, 0.7479, 0.7929], ["Y", 0.2725, 0.7986, 0.7904], ["O", 0.6494, 0.0281, 0.9614], ["Y", 0.1464, 0.5787, 0.8836], ["O", 0.5394, 0.662, 0.8714], ["O", 0.1194, 0.1525, 0.8371], ["O", 0.1092, 0.0961, 0.7149], ["O", 0.6415, 0.223, 0.7982], ["O", 0.5516, 0.7428, 0.5652], ["O", 0.4456, 0.2351, 0.7363], ["Y", 0.1148, 0.3816, 0.6347], ["Y", 0.9277, 0.185, 0.7064], ["O", 0.3327, 0.095, 0.6604], ["O", 0.2264, 0.6052, 0.9468], ["Y", 0.7103, 0.9473, 0.7317], ["O", 0.1181, 0.9542, 0.9058], ["O", 0.1932, 0.2475, 0.5127], ["O", 0.6168, 0.5607, 0.6958], ["O", 0.7837, 0.7157, 0.5197], ["O", 0.5623, 0.0119, 0.5234], ["Y", 0.9146, 0.8457, 0.5506], ["Sc", 0.1338, 0.6118, 0.559], ["Y", 0.9709, 0.7068, 0.7848], ["O", 0.3537, 0.9989, 0.9349], ["Sc", 0.6779, 0.4569, 0.6379], ["O", 0.2493, 0.4608, 0.5862], ["O", 0.9968, 0.7021, 0.5855], ["O", 0.4391, 0.2834, 0.5794], ["Sc", 0.7182, 0.5866, 0.7528], ["O", 0.7907, 0.8015, 0.882], ["O", 0.7743, 0.6605, 0.8088], ["O", 0.0604, 0.5603, 0.6657]]}, "definitions": "The barrier for holes is the channel's valence edge less the insulator's, and that for electrons is the insulator's conduction edge less the channel's. By our own rule, the glass's valence edge passes over one filled level for every 20 anions, which in oxides usually puts it 0.2 to 0.7 eV under the highest, and with nitrogen can put it further. Its conduction edge passes over up to as many empty levels that are spread over fewer than ten atoms.", "run_times": ["r²SCAN and HSE06 on the channel's crystal in our DFT code (8 atoms): 46 s on 16 vCPUs (Intel Xeon).", "melt, quench and vibrations of the glass with PET-MAD, 6 runs (100 atoms): 1,968 to 2,043 s each on 4 vCPUs (AMD EPYC).", "r²SCAN relaxation of the glass in our DFT code, 6 runs (100 atoms): 74 to 296 s each on 16 vCPUs (AMD EPYC).", "levels of the glass in our DFT code, once with HSE06 and twice with dielectric-dependent PBE0, 6 runs (100 atoms): 212 to 437 s each on 16 vCPUs (AMD EPYC, Intel Xeon).", "melt and quench of the insulator on the channel with PET-MAD, 10 runs (230 atoms): 537 to 1,473 s each on 16 vCPUs (AMD EPYC, Intel Xeon).", "r²SCAN relaxation of the stack in our DFT code, 10 runs (230 atoms): 190 to 780 s each on 16 vCPUs (AMD EPYC, Intel Xeon)."]}